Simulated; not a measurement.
{"formula": "Ti3Pt", "space_group": "Pm-3n", "property": "surface energy and work function", "of": {"face": "(1 0 0)", "termination": "half a plane of Ti, with Ti2Pt at 1.26 Å beneath it as cut"}, "method": {"name": "r²SCAN on a slab", "program": "dft"}, "notes": ["The cut leaves half of one plane on each side, and a face that ends in a whole plane can have very different values.", "The cut breaks 35.5 Ti–Ti (2.52 to 3.08 Å) and 23.7 Ti–Pt (2.81 Å) bonds per nm², for the two new faces together.", "The slab is bare and stoichiometric. A learned potential (PET-OMat) chose its cut and starting positions, from which r²SCAN relaxed it.", "The values leave out spin–orbit coupling."], "caution": "Some of these results are doubtful; see the notes after them.", "structure": {"cell": {"a": 5.034}, "sites": [["Ti", "6c", 0.25, 0, 0.5], ["Pt", "2a", 0, 0, 0]], "relaxed_in": "r²SCAN", "starting_structure": "a measured one from the Crystallography Open Database", "slab": {"atoms": 48, "thickness_A": 15.1, "surface_cell": {"a": 7.12, "b": 7.12, "gamma": 90.0}}}, "values": {"surface_energy_J_per_m2": null, "work_function_eV": null}, "ground_state": {"method": "r²SCAN", "program": "dft", "energy_above_hull_meV_per_atom": 0, "magnetic_order": "ferrimagnetic", "kind_of_order_is_decided_in_this_method": false}, "notes_on_the_results": {"notes": ["The slab, or the cell that it's set against, may not have kept the crystal's state of spins and orbitals. So its figures are unreliable, and none is given as a value.", "The remaining notes are on the crystal's structure and ground state.", "The magnetic order is undecided, since the lowest states are too close to rank with confidence. DFT often gives a metal weak moments that the real one lacks, so this one's may not be real."], "on_the_method": {"known_error": "None applies, since it gives no value."}}, "run_times": {"this_property": ["The learned potential PET-OMat, first guess at the structure, which DFT may not use (8 atoms): 7 s on 4 vCPUs (Intel Xeon).", "The learned potential PET-OMat, screening and relaxations of candidate slabs, 3 runs (at most 96 atoms): from 36 s (1 face) to 99 s (8 faces) on 16 vCPUs, summing to 3.0 min.", "r²SCAN relaxation in a fixed cell, 3 runs (spin-polarised, cell with vacuum): from 17 min (24 atoms, 64 k-points, 6 steps) to 1.8 h (48 atoms, 36 k-points, 10 steps) on 16 vCPUs, summing to 3.3 h.", "r²SCAN relaxation in a fixed cell (24 atoms, 48 k-points, spin-polarised, cell with vacuum, 5 steps): 24 min on 32 vCPUs (AMD EPYC).", "r²SCAN single point, with its SCF unconverged, 4 runs (spin-polarised, cell with vacuum): from 8.7 min (24 atoms, 121 k-points) to 38 min (48 atoms, 64 k-points) on 16 vCPUs (AMD EPYC), summing to 85 min.", "r²SCAN single point, 4 runs (spin-polarised, cell with vacuum): from 11 min (24 atoms, 88 k-points) to 2.0 h (48 atoms, 64 k-points) on 32 vCPUs, summing to 4.1 h.", "r²SCAN single point, 4 runs (spin-polarised): from 56 s (16 atoms, 832 k-points) to 2.0 min (8 atoms, 1,672 k-points) on 16 vCPUs, summing to 5.6 min.", "r²SCAN relaxation in a fixed cell, with its SCF unconverged, 6 runs (spin-polarised, cell with vacuum): from 15 min (24 atoms, 48 k-points) to 84 min (48 atoms, 32 k-points) on 16 vCPUs, summing to 5.2 h.", "r²SCAN relaxation in a fixed cell, out of memory, 2 runs (spin-polarised, cell with vacuum): 6 s (64 atoms, 18 k-points) and 9 s (48 atoms, 32 k-points) on 32 vCPUs (Intel Xeon).", "r²SCAN relaxation in a fixed cell, unfinished (48 atoms, 24 k-points, spin-polarised, cell with vacuum): 5.0 h on 32 vCPUs (AMD EPYC).", "Together these used 467 vCPU-hours.", "These runs were for 7 cuts of its faces together."]}}